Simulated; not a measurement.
{"formula": "Cs3Sc3NpSe8", "space_group": "R-3m", "property": "altermagnetism and spin splitting", "method": {"name": "r²SCAN+rVV10", "program": "dft", "known_error": "Its classing of a given order agreed with a second analysis for all 137 antiferromagnets in our tests, so it is as sure as the calculated order and structure."}, "notes": ["These values belong to the calculated collinear order, which may well not be the real one, and another order would have others.", "The values leave out spin–orbit coupling.", "The remaining notes are on the crystal's structure and ground state.", "A partly filled 5f shell has several states in r²SCAN, and a calculation can end in one that is up to 0.1 eV per atom above the lowest, with another gap and another ranking of the magnetic orders.", "The moments on neptunium are the spins alone, without the orbital moment, which opposes the spin and is usually as large or larger. The real moments on neptunium, and their order, may be quite different, or they may vanish.", "r²SCAN puts the filled 5f levels of neptunium too high and the empty ones too low, so the real gap may be much wider than r²SCAN's.", "With spin–orbit coupling a gap in r²SCAN+rVV10 is usually too narrow, so it needn't be nearer the real one than the gap without.", "r²SCAN+rVV10 can choose the wrong magnetic order, or give one to a crystal that really has none."], "caution": "The crystal's structure or ground state is in some doubt; see the notes after the results.", "values": {"is_altermagnet": false, "largest_spin_moment_within_a_sphere_μB": 3.06}, "structure": {"cell": {"a": 7.997, "c": 25.132}, "sites": [["Cs", "9d", 0.5, 0, 0.5], ["Sc", "9e", 0.5, 0, 0], ["Np", "3a", 0, 0, 0], ["Se", "6c", 0, 0, 0.2747], ["Se", "18h", 0.1613, 0.8387, 0.6063]], "relaxed_in": "r²SCAN+rVV10", "starting_structure": "a calculated one from the Alexandria database"}, "ground_state": {"method": "r²SCAN+rVV10", "program": "dft", "energy_above_hull_meV_per_atom": 2, "magnetic_order": "antiferromagnetic", "kind_of_order_is_decided_in_this_method": false}, "notes_on_the_results": {"notes": ["In the calculated order, spins are opposed in 2/3 of the Np–Np pairs at 8.00 Å and in 1/3 at 9.57 Å. The real crystal's pattern can be another.", "It isn't an altermagnet, since a translation takes one spin's atoms to the other's, which makes the two spins' bands the same at every k-point. None of the orders that were searched is one.", "The remaining notes are on the crystal's structure and ground state.", "The magnetic order is undecided, since the states that were compared may fill their orbitals differently.", "The ground state's band edges weren't searched for again with spin–orbit coupling, so its gap with that may be too wide."]}}